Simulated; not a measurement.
{"subject": "InAlP₂ with Be on 6.25% of the Al sites (6.8×10²⁰ cm⁻³)", "series": ["Dopants on 6.25% of the Al sites of InAlP₂ (6.8×10²⁰ cm⁻³)", "Be on Al in InAlP₂"], "host": {"name": "InAlP₂", "space_group": "P-4m2", "conventional_vectors_ang": {"a": [0.0, -4.016, 0.0], "b": [4.016, 0.0, 0.0], "c": [0.0, 0.0, 5.694]}, "about": "Its lattice was relaxed beforehand in our DFT code, with r²SCAN. It's an ordered model of an alloy whose real crystals are usually disordered.", "conduction_edge_at": "M", "valence_edge_at": "Γ"}, "cell": {"about": "One neutral dopant in a periodic cell with the undoped lattice, so the dopants form an ordered array, all of them substitutional, with no pairs, clusters or compensating defects. It doesn't show whether so much can be dissolved, or how much of it would be active in a real sample. In particular, one neutral dopant can't form a negative DX centre by taking another's electron.", "formula": "In16Al15P32Be", "nearest_dopants_apart_ang": 11.4, "vectors_ang": [[0.0, 0.0, -11.388], [8.033, 8.033, 5.694], [8.033, -8.033, -5.694]]}, "structure": {"method": "r²SCAN in VASP 6.6.1 (our patched build), on a k-mesh of 3×3×3, through Γ, with our own optimiser. PBEsol first relaxed 6 starts with no symmetry in a cell of 64 atoms: the dopant on its site, with its neighbours moved out or in, with a bond broken in either of two ways, and shaken. r²SCAN then relaxed the lowest few there, each with the symmetry that it nearly had, and the best once more with no symmetry and a bond stretched. A form with less symmetry is taken only if it's lower by about 0.03 eV. In r²SCAN, a dopant whose valence differs from the replaced atom's began with a moment, and unless one is given lost it, or was lower without it. A hybrid's own relaxation, which wasn't run, might trap a carrier that this leaves free.", "site": "Al site, beside 4 P", "point_group": "-42m", "keeps_the_site's_symmetry": true, "dopant's_move_ang": 0.0, "bonds_ang": ["P 2.252", "P 2.252", "P 2.252", "P 2.252"], "the_replaced_atom's_bonds_ang": ["P 2.389", "P 2.389", "P 2.389", "P 2.389"], "atoms_near_the_dopant_ang": ["Be 0.000 0.000 0.000", "P -1.902 0.000 -1.205", "P 0.000 -1.902 1.205", "P 1.902 0.000 -1.205", "P 0.000 1.902 1.205", "In -1.999 -1.960 -2.804", "In 1.999 -1.960 -2.804", "In -1.999 1.960 -2.804", "In 1.999 1.960 -2.804", "In -1.960 -1.999 2.804", "In 1.960 -1.999 2.804", "In -1.960 1.999 2.804", "In 1.960 1.999 2.804", "Al 3.969 0.000 -0.018", "Al -3.969 0.000 -0.018", "Al 0.000 3.969 0.018", "Al 0.000 -3.969 0.018"]}, "lattice_strain": {"method": "r²SCAN in VASP 6.6.1 (our patched build): the doped cell's stress, less the undoped cell's and corrected for the plane waves' cutoff and the forces left on its atoms, over the host's stiffness. This is the strain that would free the cell, to first order, averaged over the dopant's orientations. It includes the free carriers' own effect. The bands below are at the undoped lattice, and the gap's further change is the undoped host's under this strain, in r²SCAN.", "known_error": "Against measured lattices, for 17 dopants in Si, Ge, diamond, GaAs, GaSb and two oxides, the median error in the strain over the dopants' density was 0.25 Å³, or 9%, with every sign right, which passed our check. In those oxides, Nb's in SrTiO₃ was 1% too large, and Sn's in In₂O₃ 37% too small. It has no layered host.", "mean_linear_strain_percent": -0.249, "by_axis_percent": {"across c": -0.366, "along c": -0.017}, "linear_strain_over_the_dopants'_density_ang3": -3.66, "gap's_further_change_eV": -0.025}, "bands": {"method": "Each method is a self-consistent run in VASP 6.6.1 (our patched build) on the structure above, with a Gaussian smearing of 0.08 eV and no spin–orbit coupling. Our own script unfolds its orbitals by projecting them on the host's Bloch states. A doped cell's band edge is where most of the weight of the host's edge state has gone, so the dopant's own states may lie in the gap beyond it. Where the dopant splits degenerate states, an edge or valley is the mean of those that fold onto one k-point of the cell. Changes are from the same cell with no dopant, and an edge's own shift is against the mean potential at the cores of the host's atoms beyond the dopant's neighbours. A share on an atom is that of the weight within all the atoms' spheres. Carriers count as free where over half of their orbital (or 35%, if that gives a whole number of them) lies on the host's few states nearest the edge, or nearly all on its nearest dozen, and the edge itself holds some. Two filled orbitals that share one such state evenly count as one. The plane waves reach 330 eV, with the PAW files Al_GW, Be_GW, In_d_GW and P_GW. The undoped host's Fermi surface for that many carriers comes from fine k-meshes of its primitive cell, in the same method, at 0 K, and gives the rigid bands' values. The unfolded band's shift and slope at 4 pairs of k-points then give the values with the dopant, and those with the same carriers in a uniform background in its place. Those points lie away from the array's Bragg planes, on HSE06's surface for the nearest of 0.5, 1, 2 or 3 carriers in the cell. An ordered array also slows an orbital just by mixing in the host's states that it folds nearby, as a random alloy wouldn't. So the slope is divided by that which the same mixture of up to 14 of the nearest would have in the rigid bands. The Fermi level and the edges keep the array's repulsion between those states, except among nearly level ones, whose mean is taken. The optical mass is ne²/ε₀ωp², with ωp unscreened, so a measured plasma edge lies lower by about √ε∞. It has no enhancement by phonons. None of these functionals has the carriers' dynamical screening, which narrows a real doped crystal's gap, and only the hybrid has part of their exchange. The array folds host states near the valence edge onto each other, and the dopant's self-consistent potential mixes them. The scattering potential is the root-mean-square matrix element between those that first become nearly level, about 0.19 eV from the edge and 0.55 Å⁻¹ apart, times the cell's volume. Where a second band is nearly level at the same wavevector, the mean includes the element with it too, which may be zero by symmetry. In the Born approximation the rate of scattering between them goes as its square. It isn't a mobility, and says nothing of scattering between other states. It's left out where the dopant mixes them strongly with further levels.", "known_error": "The masses missed our check against measured plasma energies: for 10 pairs of host and dopant, HSE06's median error was 32%, and the meta-GGAs' 19 to 34%. In HSE06, Mo in In₂O₃ got no mass, and counts as a miss. P in Ge was within 1%, Sn in In₂O₃ about 10% too light, C in GaAs 45% too heavy, and Nb in SrTiO₃ 65% too light. Two labs' masses for Al in ZnO themselves differ by a factor of 1.8. The rise of the absorption edge, or of the Fermi level over the valence edge, missed our check: for 10 donors in oxides and GaN, HSE06's was always above the measured one, by a median of 0.24 eV, or 82%, and the meta-GGAs' by 0.23 to 0.29 eV. It had the right order in 39 of the 41 pairs of one lab's samples that differ by over 0.05 eV. The gap's narrowing by carriers missed our check: for Si in β-Ga₂O₃ and Zn in GaAs, HSE06 gave only about 12% of that inferred from measurements, and the meta-GGAs about 5%. In our tests on F in ZnO and Al in Si, a cutoff of 620 eV with finer grids moved the meta-GGAs' change of gap, Fermi level and mass by at most 1%. For Al in 54 atoms of Si, a finer k-mesh moved HSE06's by 3%, 1% and under 1%. The array's shape matters. For 147 dopants in two shapes of cell, scaled to one concentration, r²SCAN's change of gap differed by a median of 0.012 eV (28% of it), and for one in ten by over 0.04 eV, or more than its own size. Between two shapes of cell, for 120 donors and acceptors in r²SCAN, the dopant's effect on the Fermi level differed by a median of 0.006 eV (2% of its depth), and for one in ten by over 0.04 eV (9%). Its effect on the mass differed by under 4% of the mass for nine in ten.", "HSE06, a screened hybrid": {"k_mesh": "2×2×2, shifted off Γ", "spin": "It was run without spin.", "outcome": "Each dopant gives 1 free hole to the host's valence band, or 6.8×10²⁰ cm⁻³.", "undoped_gap_eV": 2.267, "gap_change_eV": -0.047, "conduction_edge": {"shift_eV": 0.068, "weight_kept_percent": 100, "on_the_dopant_percent": 0.6}, "valence_edge": {"shift_eV": 0.115, "weight_kept_percent": 99, "on_the_dopant_percent": 0.5}, "next_valleys": [{"band": "conduction", "at": "0.21 of the way from Γ to Z", "from_the_edge_when_undoped_eV": 0.135, "change_eV": -0.013}, {"band": "conduction", "at": "R", "from_the_edge_when_undoped_eV": 0.323, "change_eV": -0.034}], "free_holes": {"with_the_dopant": {"fermi_level_below_the_valence_edge_eV": 0.232, "fermi_level_below_the_conduction_edge_eV": 2.452, "optical_mass_in_electron_masses": 0.623, "unscreened_plasma_energy_eV": 1.23}, "undoped_in_a_uniform_background": {"gap_change_eV": -0.005, "fermi_level_below_the_valence_edge_eV": 0.233, "optical_mass_in_electron_masses": 0.616, "unscreened_plasma_energy_eV": 1.23}, "undoped_with_rigid_bands": {"fermi_level_below_the_valence_edge_eV": 0.219, "optical_mass_in_electron_masses": 0.631, "optical_mass_by_axis": {"across c": 0.6, "along c": 0.705}, "unscreened_plasma_energy_eV": 1.22, "states_at_the_fermi_level_per_eV_cm3": 6.5e+21}}, "band_at_the_fermi_surface": {"slope_over_the_undoped_band's": 1.01, "at_each_pair_of_k_points": [1.0, 1.0, 1.03, 1.01], "with_only_the_seven_nearest_put_down_to_the_array": 1.01, "with_the_array's_own_slowing": 1.0, "weight_kept_percent": 97, "on_the_dopant_percent": 0.6, "mostly_in_its_shell": "p", "on_the_replaced_atom_when_undoped_percent": 0.4}, "scattering_potential_for_holes_eV_ang3": 25.0}, "r²SCAN, a meta-GGA": {"k_mesh": "5×5×5, through Γ", "spin": "It was run without spin.", "outcome": "Each dopant gives 1 free hole to the host's valence band, or 6.8×10²⁰ cm⁻³.", "undoped_gap_eV": 1.919, "gap_change_eV": -0.01, "conduction_edge": {"shift_eV": 0.066, "weight_kept_percent": 100, "on_the_dopant_percent": 0.5}, "valence_edge": {"shift_eV": 0.076, "weight_kept_percent": 99, "on_the_dopant_percent": 0.4}, "next_valleys": [{"band": "conduction", "at": "0.21 of the way from Γ to Z", "from_the_edge_when_undoped_eV": 0.133, "change_eV": -0.012}, {"band": "conduction", "at": "R", "from_the_edge_when_undoped_eV": 0.264, "change_eV": -0.034}], "free_holes": {"with_the_dopant": {"fermi_level_below_the_valence_edge_eV": 0.211, "fermi_level_below_the_conduction_edge_eV": 2.12, "optical_mass_in_electron_masses": 0.669, "unscreened_plasma_energy_eV": 1.18}, "undoped_in_a_uniform_background": {"gap_change_eV": 0.028, "fermi_level_below_the_valence_edge_eV": 0.211, "optical_mass_in_electron_masses": 0.661, "unscreened_plasma_energy_eV": 1.19}, "undoped_with_rigid_bands": {"fermi_level_below_the_valence_edge_eV": 0.213, "optical_mass_in_electron_masses": 0.656, "optical_mass_by_axis": {"across c": 0.619, "along c": 0.743}, "unscreened_plasma_energy_eV": 1.2, "states_at_the_fermi_level_per_eV_cm3": 6.8e+21}, "rigid_bands'_change_with_spin_orbit_coupling": {"fermi_level's_depth_eV": 0.025, "optical_mass_percent": 3}}, "band_at_the_fermi_surface": {"slope_over_the_undoped_band's": 0.98, "at_each_pair_of_k_points": [0.96, 0.96, 1.0, 0.99], "with_only_the_seven_nearest_put_down_to_the_array": 0.97, "with_the_array's_own_slowing": 0.97, "weight_kept_percent": 97, "on_the_dopant_percent": 0.6, "mostly_in_its_shell": "p", "on_the_replaced_atom_when_undoped_percent": 0.3}, "scattering_potential_for_holes_eV_ang3": 24.0}, "TASK, a meta-GGA made for band gaps": {"k_mesh": "5×5×5, through Γ", "spin": "It was run without spin.", "outcome": "Each dopant gives 1 free hole to the host's valence band, or 6.8×10²⁰ cm⁻³.", "undoped_gap_eV": 2.309, "gap_change_eV": -0.053, "conduction_edge": {"shift_eV": 0.033, "weight_kept_percent": 100, "on_the_dopant_percent": 0.0}, "valence_edge": {"shift_eV": 0.086, "weight_kept_percent": 99, "on_the_dopant_percent": 0.4}, "next_valleys": [{"band": "conduction", "at": "0.21 of the way from Γ to Z", "from_the_edge_when_undoped_eV": 0.373, "change_eV": 0.024}, {"band": "conduction", "at": "R", "from_the_edge_when_undoped_eV": 0.367, "change_eV": 0.0}], "free_holes": {"with_the_dopant": {"fermi_level_below_the_valence_edge_eV": 0.216, "fermi_level_below_the_conduction_edge_eV": 2.473, "optical_mass_in_electron_masses": 0.654, "unscreened_plasma_energy_eV": 1.2}, "undoped_in_a_uniform_background": {"gap_change_eV": 0.018, "fermi_level_below_the_valence_edge_eV": 0.218, "optical_mass_in_electron_masses": 0.645, "unscreened_plasma_energy_eV": 1.21}, "undoped_with_rigid_bands": {"fermi_level_below_the_valence_edge_eV": 0.22, "optical_mass_in_electron_masses": 0.64, "optical_mass_by_axis": {"across c": 0.608, "along c": 0.718}, "unscreened_plasma_energy_eV": 1.21, "states_at_the_fermi_level_per_eV_cm3": 6.5e+21}}, "band_at_the_fermi_surface": {"slope_over_the_undoped_band's": 0.98, "at_each_pair_of_k_points": [0.96, 0.96, 1.0, 0.99], "with_only_the_seven_nearest_put_down_to_the_array": 0.97, "with_the_array's_own_slowing": 0.96, "weight_kept_percent": 97, "on_the_dopant_percent": 0.6, "mostly_in_its_shell": "p", "on_the_replaced_atom_when_undoped_percent": 0.3}, "scattering_potential_for_holes_eV_ang3": 27.0, "notes": ["This method puts another state lowest at the conduction edge's k-point than the others do, so its edge and its change of gap are that state's."]}, "LAK, a meta-GGA made for gaps and bonding": {"k_mesh": "5×5×5, through Γ", "spin": "It was run without spin.", "outcome": "Each dopant gives 1 free hole to the host's valence band, or 6.8×10²⁰ cm⁻³.", "undoped_gap_eV": 2.322, "gap_change_eV": -0.015, "conduction_edge": {"shift_eV": 0.067, "weight_kept_percent": 100, "on_the_dopant_percent": 0.5}, "valence_edge": {"shift_eV": 0.082, "weight_kept_percent": 99, "on_the_dopant_percent": 0.5}, "next_valleys": [{"band": "conduction", "at": "0.21 of the way from Γ to Z", "from_the_edge_when_undoped_eV": 0.137, "change_eV": -0.01}, {"band": "conduction", "at": "R", "from_the_edge_when_undoped_eV": 0.323, "change_eV": -0.036}], "free_holes": {"with_the_dopant": {"fermi_level_below_the_valence_edge_eV": 0.197, "fermi_level_below_the_conduction_edge_eV": 2.504, "optical_mass_in_electron_masses": 0.711, "unscreened_plasma_energy_eV": 1.15}, "undoped_in_a_uniform_background": {"gap_change_eV": 0.024, "fermi_level_below_the_valence_edge_eV": 0.199, "optical_mass_in_electron_masses": 0.699, "unscreened_plasma_energy_eV": 1.16}, "undoped_with_rigid_bands": {"fermi_level_below_the_valence_edge_eV": 0.201, "optical_mass_in_electron_masses": 0.695, "optical_mass_by_axis": {"across c": 0.662, "along c": 0.77}, "unscreened_plasma_energy_eV": 1.16, "states_at_the_fermi_level_per_eV_cm3": 7e+21}}, "band_at_the_fermi_surface": {"slope_over_the_undoped_band's": 0.98, "at_each_pair_of_k_points": [0.95, 0.96, 0.99, 0.99], "with_only_the_seven_nearest_put_down_to_the_array": 0.97, "with_the_array's_own_slowing": 0.96, "weight_kept_percent": 96, "on_the_dopant_percent": 0.7, "mostly_in_its_shell": "p", "on_the_replaced_atom_when_undoped_percent": 0.4}, "scattering_potential_for_holes_eV_ang3": 24.0}, "agreement": "The methods agree on the number of free carriers. At the undoped lattice the gap narrows in HSE06, r²SCAN, TASK and LAK. Against the rigid bands', the optical mass changes by no more than 8% in HSE06, r²SCAN, TASK and LAK."}, "run_times": ["PBEsol relaxation of a doped cell in VASP, 6 runs (64 atoms): 182 to 437 s each on 8 vCPUs (AMD EPYC, Intel Xeon).", "r²SCAN relaxation of a doped cell in VASP, 2 runs (64 atoms): 757 to 2,805 s each on 32 vCPUs (AMD EPYC).", "r²SCAN bands of the doped cell in VASP (64 atoms): 1,048 s on 32 vCPUs (Intel Xeon).", "r²SCAN stress of the doped cell in VASP (64 atoms): 4,597 s on 32 vCPUs (Intel Xeon).", "r²SCAN stress of the undoped cell in VASP (64 atoms): 1,398 s on 32 vCPUs (AMD EPYC).", "r²SCAN bands of the undoped cell in VASP (64 atoms): 1,363 s on 32 vCPUs (AMD EPYC).", "r²SCAN bands of the undoped cell with carriers in a uniform background in VASP (64 atoms): 1,674 s on 32 vCPUs (Intel Xeon).", "TASK bands of the doped cell in VASP (64 atoms): 1,688 s on 32 vCPUs (AMD EPYC).", "TASK bands of the undoped cell in VASP (64 atoms): 1,674 s on 32 vCPUs (AMD EPYC).", "TASK bands of the undoped cell with carriers in a uniform background in VASP (64 atoms): 1,071 s on 32 vCPUs (AMD EPYC).", "LAK bands of the doped cell in VASP (64 atoms): 1,258 s on 32 vCPUs (Intel Xeon).", "LAK bands of the undoped cell in VASP (64 atoms): 798 s on 32 vCPUs (AMD EPYC).", "LAK bands of the undoped cell with carriers in a uniform background in VASP (64 atoms): 1,392 s on 32 vCPUs (Intel Xeon).", "HSE06 bands of the doped cell in VASP (64 atoms): 6,787 s on 32 vCPUs (Intel Xeon).", "HSE06 bands of the undoped cell in VASP (64 atoms): 6,565 s on 32 vCPUs (Intel Xeon).", "HSE06 bands of the undoped cell with carriers in a uniform background in VASP (64 atoms): 6,407 s on 32 vCPUs (Intel Xeon)."]}